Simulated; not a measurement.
{"formula": "C13H13CuN3O3", "space_group": "P2_1", "property": "relaxed structure and formation energy", "method": {"name": "r²SCAN+rVV10", "program": "dft", "known_error": "On molecular and organic crystals with hydrogen in our tests, none with a Hubbard U, it put 14 formation energies 0.1 eV per atom below their measured enthalpies, and made volumes 5% too small, on average. Its competing phases and elements may have used any of our builds. Put on one zero, their energies agreed within 0.13 meV per atom in nine of ten, but about one magnetic run in fifty ended in another state."}, "notes": ["The hull is built from a list of measured and predicted phases of these elements, in the same method. Most of those were relaxed by a learned potential and then loosely by DFT, which in a few left the potential's cell as it was.", "In our tests the cohesive energies of 22 transition metals missed by 0.4 eV per atom on average, and a compound carries its elements' errors in proportion.", "The formation energy leaves out zero-point energy, which matters with so much hydrogen.", "An organic compound can lie far above the hull and still keep, since its bonds change only over high barriers.", "The groups are judged by their atoms' distances, and leave out bonds to metals.", "A label such as N1 counts that element's sites, in the structure's order.", "The formation energy is relative to N₂ molecules, H₂ molecules, fcc Cu, graphite and O₂ molecules.", "Our list of phases has no other structure of this formula, so none was compared.", "r²SCAN makes azides too stable beside N₂. In our tests without dispersion, 11 metal azides all came out below their measured formation enthalpies (Gray and Waddington, 1956, Proc. R. Soc. Lond. A 235, 106), by 0.5 to 1.1 eV for each N₃ group. So an azide can seem stable though the real one would release energy by giving off N₂.", "r²SCAN binds monovalent Cu in oxides too weakly against divalent Cu and the metal, by about 0.1 eV for each Cu atom in our test against measurement. So it makes Cu₂O unstable against CuO and Cu, though the real one is stable.", "Without a U, the gap in r²SCAN+rVV10 of a compound with moments on an open d shell can be several times too narrow.", "r²SCAN+rVV10 can choose the wrong magnetic order, or give one to a crystal that really has none."], "caution": "Some of these results are doubtful; see the notes after them.", "structure": {"cell": {"a": 7.534, "b": 6.148, "c": 14.451, "beta": 104.49}, "sites": [["N", "2a", 0.0579, 0, 0.028], ["N", "2a", 0.1893, 0.9979, 0.0018], ["N", "2a", 0.3245, 0.9958, 0.9719], ["H", "2a", 0.0005, 0.7023, 0.7876], ["H", "2a", 0.0954, 0.6806, 0.6881], ["H", "2a", 0.1113, 0.6723, 0.5169], ["H", "2a", 0.1174, 0.834, 0.3616], ["H", "2a", 0.1534, 0.336, 0.7848], ["H", "2a", 0.1874, 0.3659, 0.6313], ["H", "2a", 0.1617, 0.4944, 0.9322], ["H", "2a", 0.2114, 0.8316, 0.7898], ["H", "2a", 0.2139, 0.8158, 0.2098], ["H", "2a", 0.3416, 0.0379, 0.5912], ["H", "2a", 0.3641, 0.4705, 0.7915], ["H", "2a", 0.4251, 0.0131, 0.4369], ["H", "2a", 0.4303, 0.1761, 0.2808], ["Cu", "2a", 0.494, 0.7397, 0.9974], ["C", "2a", 0.1291, 0.6865, 0.7661], ["C", "2a", 0.1784, 0.5274, 0.4994], ["C", "2a", 0.1857, 0.6905, 0.3438], ["C", "2a", 0.221, 0.3574, 0.5628], ["C", "2a", 0.2322, 0.4844, 0.8093], ["C", "2a", 0.2232, 0.5171, 0.4102], ["C", "2a", 0.2395, 0.6815, 0.2601], ["C", "2a", 0.3088, 0.1699, 0.5401], ["C", "2a", 0.314, 0.3278, 0.3873], ["C", "2a", 0.3289, 0.494, 0.2372], ["C", "2a", 0.3552, 0.1557, 0.4542], ["C", "2a", 0.3628, 0.3198, 0.2991], ["C", "2a", 0.3889, 0.4889, 0.1464], ["O", "2a", 0.2754, 0.4904, 0.9118], ["O", "2a", 0.4023, 0.6709, 0.1081], ["O", "2a", 0.4211, 0.3044, 0.1157]], "relaxed_in": "r²SCAN+rVV10", "before_relaxation": {"source": "a measured one from the Crystallography Open Database", "space_group": "P2_1", "cell": {"a": 7.682, "b": 6.361, "c": 14.582, "beta": 102.9}, "sites": [["N", "2a", 0.0661, 0, 0.0258], ["N", "2a", 0.2, 0.9971, 0.0065], ["N", "2a", 0.3401, 0.9988, 0.9816], ["H", "2a", 0.0129, 0.6895, 0.7895], ["H", "2a", 0.1097, 0.6841, 0.7055], ["H", "2a", 0.1292, 0.6337, 0.516], ["H", "2a", 0.137, 0.7973, 0.3643], ["H", "2a", 0.1554, 0.3739, 0.7911], ["H", "2a", 0.185, 0.3494, 0.6157], ["H", "2a", 0.1873, 0.4523, 0.9358], ["H", "2a", 0.1935, 0.8103, 0.7971], ["H", "2a", 0.2254, 0.7893, 0.2229], ["H", "2a", 0.3329, 0.0623, 0.5767], ["H", "2a", 0.3358, 0.488, 0.7904], ["H", "2a", 0.4134, 0.0452, 0.4338], ["H", "2a", 0.4162, 0.2042, 0.2787], ["Cu", "2a", 0.4946, 0.744, 0.9982], ["C", "2a", 0.1269, 0.6869, 0.7728], ["C", "2a", 0.1829, 0.514, 0.4983], ["C", "2a", 0.1941, 0.679, 0.3477], ["C", "2a", 0.2194, 0.3461, 0.5585], ["C", "2a", 0.2267, 0.497, 0.8133], ["C", "2a", 0.2272, 0.504, 0.4094], ["C", "2a", 0.2466, 0.6742, 0.2632], ["C", "2a", 0.306, 0.1739, 0.5347], ["C", "2a", 0.3148, 0.3297, 0.385], ["C", "2a", 0.3328, 0.494, 0.2379], ["C", "2a", 0.3543, 0.1634, 0.449], ["C", "2a", 0.3632, 0.3242, 0.2967], ["C", "2a", 0.3907, 0.494, 0.1446], ["O", "2a", 0.2718, 0.4951, 0.9143], ["O", "2a", 0.4039, 0.6652, 0.1083], ["O", "2a", 0.4216, 0.3125, 0.1138]]}}, "values": {"formation_energy_eV_per_atom": -0.159, "energy_above_hull_meV_per_atom": 249, "cohesive_energy_eV_per_atom": 4.94, "band_gap_eV": 1.24, "gap_is_direct": false, "least_direct_gap_eV": 1.38, "density_g_per_cm3": 1.65, "volume_Å3_per_atom": 9.82, "magnetic_order": "ferromagnetic", "kind_of_order_is_decided_in_this_method": false, "net_moment_μB_per_formula_unit": 1.0, "covalent_groups_of_non_metals_per_formula_unit": {"N3": 1, "C2H6O": 1, "C11H7O2": 1}, "dimensions_of_bonding": 1, "is_polar": true, "nearest_neighbours_Å": {"H–O": 0.97, "H–C": 1.08, "N–N": 1.14, "C–O": 1.26, "C–C": 1.37, "Cu–O": 1.94}, "neighbours": {"N1": "1 N at 1.14 Å", "N2": "2 N at 1.14 and 1.20 Å (178° apart)", "N3": "1 N at 1.20 Å and 2 Cu at 2.00 Å", "H1, H2, H3, H4, H5, H6, H8, H9, H10, H11, H12 and H13": "1 C at 1.08 to 1.10 Å", "H7": "1 O at 0.97 Å, facing 1 N at 1.88 Å (O–H···N 180°)", "Cu": "4 O (2 at 1.94, 1 at 2.36 and 1 at 2.44 Å) and 2 N at 2.00 Å [CuO₄N₂ octahedron, uneven bonds, angles 86 to 95°]", "C1": "3 H at 1.09 Å and 1 C at 1.51 Å", "C2, C3, C4, C7, C8, C11 and C12": "1 H at 1.08 to 1.09 Å and 2 C at 1.37 to 1.42 Å (C–C–C 120 to 121°)", "C5": "2 H at 1.09 and 1.10 Å (108° apart), 1 O at 1.43 Å and 1 C at 1.51 Å (O–C–C 111°)", "C6, C9 and C10": "3 C at 1.38 to 1.49 Å", "C13": "2 O at 1.26 Å (127° apart) and 1 C at 1.49 Å", "O1": "1 H at 0.97 Å, 1 C at 1.43 Å and 2 Cu at 2.36 and 2.44 Å", "O2 and O3": "1 C at 1.26 Å and 1 Cu at 1.94 Å (C–O–Cu 128 to 130°)"}, "shortest_distances_of_other_pairs_Å": {"Cu–Cu": 3.08}, "lowest_mixture_of_other_formulas": [{"formula": "NH3·H2O", "space_group": "Pbca", "share_of_atoms": 0.424, "formation_energy_eV_per_atom": -0.675}, {"formula": "C", "share_of_atoms": 0.379}, {"formula": "NH4CH2O2N", "space_group": "Ibam", "share_of_atoms": 0.167, "formation_energy_eV_per_atom": -0.731, "structure_is_from": "the Materials Project"}, {"formula": "Cu", "share_of_atoms": 0.03}], "energy_above_that_mixture_meV_per_atom": 249}, "measured": ["Measured at an unlisted temperature: a = 7.682 Å, b = 6.361 Å, c = 14.582 Å and β = 102.90° (Liu et al., Inorganic chemistry, 2014; COD 4340627). The relaxed volume is 6.7% smaller. In the measured cell, the relaxed fractional coordinates put every atom but H within 0.17 Å of its measured place, and every H within 0.33 Å. A measured place of H is often rough, above all where it was found with X-rays, which hardly see H and put it too near the atom that it is bonded to."], "notes_on_the_results": {"notes": ["DFT reaches this structure both by itself and after a learned potential has taken the relaxation's first steps. No distortion of lower symmetry was looked for, except any that an order of spins or orbitals brings, so the crystal may be unstable against one.", "Another state ties with parallel spins, which are shown by convention.", "Its volume ends 7% smaller than in the measured structure from which it began. The calculation leaves out thermal and zero-point expansion.", "Through its 2 N and 4 O, Cu shares edges with 2 Cu. That count leaves out C.", "The strongest bonds, judged by their lengths, form chains, and the shortest contact between those is N–H at 1.88 Å. Between atoms other than H it is N–O at 2.86 Å.", "The magnetic order is undecided, since the lowest states are too close to rank with confidence.", "The gap depends on the order: in r²SCAN+rVV10 and on the same k-points, another state, with opposed spins and no net moment, has a gap that is 0.13 eV wider.", "The band gap runs from the top of the valence bands at the zone-boundary point k = (0.5, 0, 0) in the majority spin to the bottom of the conduction bands at Γ in the other. The least direct gap within one spin lies at the zone-boundary point k = (0, 0, 0.5). Here k is in the reciprocal axes of the conventional cell."]}, "run_times": {"relaxation_and_ground_state": ["The learned potential PET-MAD, first guess at the structure, which DFT may not use (66 atoms): 33 s on 4 vCPUs (Intel Xeon).", "r²SCAN+rVV10 single point, 21 runs: from 10 s (66 atoms, 12 k-points, light settings) to 43 s (132 atoms, 6 k-points, spin-polarised, light settings) on 16 vCPUs (AMD EPYC), summing to 9.4 min.", "r²SCAN+rVV10 relaxation, 5 runs (spin-polarised): from 58 s (66 atoms, 12 k-points, 11 steps) to 2.1 min (66 atoms, 64 k-points, 2 steps) on 16 vCPUs (AMD EPYC), summing to 7.4 min.", "r²SCAN+rVV10 single point with band energies, 2 runs (66 atoms, 64 k-points, spin-polarised): 2.0 min (bands at 42 k-points) and 2.8 min (bands at 88 k-points) on 16 vCPUs (AMD EPYC).", "Together these used 5.8 vCPU-hours."]}}